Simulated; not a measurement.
{"material": "Hf0.5Zr0.5O2 with Ce on 9.38% of the cation sites, stress-free", "series": ["Hf0.5Zr0.5O2 with 3 X on cation sites, in a cell of 32 formula units, stress-free: the element X changes", "Hf0.5Zr0.5O2 with n Ce on cation sites, in a cell of 32 formula units, stress-free: the number n changes", "Fluorite oxides with 3 Ce on cation sites, in a cell of 32 formula units, stress-free: the host changes"], "method": "Plane-wave PAW DFT in our DFT code, with static nuclei, in a neutral periodic cell of 32 formula units, Zr15Hf14Ce3O64. Structures were searched with the learned potential PET-MAD, which also proposed the steps, and relaxed on r²SCAN+rVV10's forces at the k-point (¼, ¼, ¼). Values in r²SCAN, PBEsol and LDA are each relaxed again in that functional, on its own lattice, and HSE06's are single points on the r²SCAN+rVV10 structures. Energies, gaps and charges are taken on four k-points that include Γ, after a search for lower electronic states, which also tries spin in the main method, and in the others if the gap is narrow. A gap is between the last filled and the first empty level there, a defect's included. The smooth cutoff is centred at 570 eV, or 510 eV in HSE06. The cell's edges are free and its angles held. The polar phase's long axis is a, its polar and spacer layers alternate along b, and its polar axis is c. Space groups are those of the pure oxides. The starting state was tested for a plateau by relaxing its atoms further, towards 0.001 eV/Å, and then its cell if they moved, and any fall of over 0.5 meV per formula unit was kept. The reversed states and any minimum on a route weren't tested so. The cations are in one fixed quasi-random arrangement. Coordinations are Hoppe's effective ones, with their weighted bond lengths. The dopants' and vacancies' sites aren't searched again in the reversed state, so it can differ in energy. Uniform reversal is a climbing elastic band on which the rows of anions along c are held in step, as is the ions' net shift along a and b. The atoms are otherwise free. A barrier is its top over the starting state. That top wasn't tested for a second unstable direction, so a lower way may lie beside it. The polarisation is half the charge that a reversal moves along c, by Berry phases. Those phases, and the images' and the reversed state's energies, are at (¼, ¼, ¼). The steepest slope is the field along c at which the band's own path would run downhill throughout. Nothing is relaxed in a field, so it only estimates the intrinsic coercive field. Real films switch by nuclei and moving walls, at lower fields. The free path holds no atoms, and its barrier depends on the cell's size. It was searched with PET-MAD, on which its way between the saddles rests. The other methods have only the saddle that is highest in the main one.", "known_errors": ["The checks against measurements give mean differences, for r²SCAN+rVV10 unless another method is named. Our marks were set beforehand. A value's is in brackets, and changes between compositions or stresses have to be within 50% of their size, with 80% going the right way.", "The polarisation by the tetragonal route, against spontaneous ones inferred from Y-doped HfO2 films: 12% off on 3 values (mark 20%). This met our marks.", "That polarisation, against √3 times the remanent one of (111) HfO2 films with Ce, Y or Zr: 2.1 times as large on 5 values (mark 20%); the changes are 46% off; 2 of 2 go the right way. This missed our marks. A remanent value counts only the part of a film that is polar and switches.", "The steepest slope of a uniform reversal's energy against its polarisation, on the route where it's least, against the coercive fields along c of (111) HfO2 films with Ce, Y or Zr: 7.7 times as large on 5 values (mark 50%). This missed our marks. Films switch by nuclei and moving walls.", "Barriers have no measured values. Other dopants weren't checked, nor the effects of vacancies or strain.", "VASP's r²SCAN+rVV10 differs by 4% on 22 barriers (of 74 meV per formula unit on average).", "In undoped crystals, on 24 barriers (of 106 meV per formula unit on average), the differences from the RPA are 5% for r²SCAN+rVV10, 7% for r²SCAN, 5% for PBEsol, 9% for LDA and 12% for HSE06.", "The free path is searched twice, the second time harder, and the lower sound one is kept. ", "Our DFT code warns that the Berry phases' mesh is coarse, but 2×2×4 k-points changed 15 polarisations by 0.3% at most.", "Another quasi-random arrangement of the dopants changed 48 uniform barriers by 11% on average, and 37 meV per formula unit at most."], "doubts": ["Some of these results are doubtful; see the notes after them."], "starting_state": {"r²SCAN+rVV10": {"a_b_c_A": [5.279, 5.081, 5.109], "volume_per_cation_site_A3": 34.26, "by_element": {"Ce": {"coordination": 6.7, "bond_A": 2.267, "bader_charge_e": 2.41}, "Hf": {"coordination": 6.8, "bond_A": 2.136, "bader_charge_e": 2.73}, "Zr": {"coordination": 6.7, "bond_A": 2.148, "bader_charge_e": 2.69}, "O": {"coordination": 3.4, "bond_A": 2.15, "bader_charge_e": -1.34}}, "mean_anion_shifts_from_fluorite_A": {"tetragonal_along_a": 0.346, "polar_along_c": 0.272, "antipolar_along_c": 0.272}}, "gap_eV": {"r²SCAN+rVV10": 2.34, "HSE06": 3.95}}, "uniform_reversal": {"by the tetragonal structure": {"motion": "The threefold oxygens go back through their fluorite sites, and the same layers end polar.", "barrier_meV_per_formula_unit": {"r²SCAN+rVV10": 43.0, "r²SCAN": 42.9, "PBEsol": 39.5, "LDA": 36.6, "HSE06": 41.8}, "polarisation_uC_per_cm2": {"r²SCAN+rVV10": 50.0, "r²SCAN": 47.9, "PBEsol": 50.1, "LDA": 51.9}, "steepest_slope_as_a_field_there_and_back_MV_per_cm": {"r²SCAN+rVV10": [11.0, 10.5], "r²SCAN": [10.7, 10.3], "PBEsol": [10.4, 9.9], "LDA": [10.6, 9.9]}, "reversed_state's_energy_meV_per_formula_unit": {"r²SCAN+rVV10": 2.9, "r²SCAN": 3.0, "PBEsol": 3.0, "LDA": 3.1}, "r²SCAN+rVV10": {"tetragonal_minimum": "yes", "anions'_mean_travel_against_the_cations_A": 0.548, "effective_charge_of_an_anion_over_that_travel_e": -1.95, "images": {"charge_switched_uC_per_cm2": [0.0, 6.8, 13.3, 20.2, 28.2, 37.5, 49.8, 62.3, 71.7, 79.4, 86.4, 93.1, 100.0], "energy_meV_per_formula_unit": [0.0, 6.4, 20.8, 35.3, 41.7, 37.0, 31.2, 37.6, 42.9, 36.9, 23.0, 9.1, 2.9], "largest_force_left_eV_per_A": 0.03}}, "top": {"r²SCAN+rVV10": {"a_b_c_A": [5.245, 5.104, 5.116], "volume_per_cation_site_A3": 34.24, "by_element": {"Ce": {"coordination": 7.3, "bond_A": 2.291, "bader_charge_e": 2.42}, "Hf": {"coordination": 6.3, "bond_A": 2.123, "bader_charge_e": 2.73}, "Zr": {"coordination": 6.5, "bond_A": 2.146, "bader_charge_e": 2.7}, "O": {"coordination": 3.2, "bond_A": 2.147, "bader_charge_e": -1.34}}, "mean_anion_shifts_from_fluorite_A": {"tetragonal_along_a": 0.286, "polar_along_c": -0.112, "antipolar_along_c": -0.083}}, "gap_eV": {"r²SCAN+rVV10": 2.51, "HSE06": 4.03}}}, "with the layers changing roles": {"motion": "The spacer layers turn polar as the polar ones turn into spacers. Halfway is the Pbcn structure, or the tetragonal one where the antipolar shift vanishes.", "barrier_meV_per_formula_unit": {"r²SCAN+rVV10": 85.5, "r²SCAN": 58.7, "PBEsol": 84.7, "HSE06": 44.4}, "HSE06_along_the_band": {"about": "The r²SCAN+rVV10 top is image 8, where the start is 0. HSE06 was run on each inner image whose r²SCAN+rVV10 energy over the start is positive and exceeds 80% of HSE06's at that top, and its highest counts as its top. Its own path wasn't relaxed.", "energy_by_image_meV_per_formula_unit": {"2": 27.7, "3": 42.2, "4": 40.9, "5": 33.0, "6": 22.1, "8": 37.6, "9": 44.4, "10": 28.7}}, "another_way": "In r²SCAN+rVV10 this band keeps an antipolar shift halfway, as the Pbcn structure does. A second band to the same state, begun by the tetragonal structure, has a barrier of 42.6 meV per formula unit. So this route's other values aren't for the lowest way to that state.", "polarisation_uC_per_cm2": {"r²SCAN+rVV10": 49.7, "r²SCAN": 47.6, "PBEsol": 49.8, "LDA": 51.6}, "steepest_slope_as_a_field_there_and_back_MV_per_cm": {"r²SCAN+rVV10": [14.3, 14.3], "r²SCAN": [11.4, 11.4], "PBEsol": [14.0, 14.0]}, "reversed_state's_energy_meV_per_formula_unit": {"r²SCAN+rVV10": 0.0, "r²SCAN": 0.0, "PBEsol": -0.1, "LDA": 0.1}, "no_field": "In LDA the band takes another way, or is too irregular for one.", "antipolar_shift_near_halfway_A": {"r²SCAN+rVV10": 0.36, "r²SCAN": 0.36, "PBEsol": 0.33, "LDA": 0.0}, "r²SCAN+rVV10": {"anions'_mean_travel_against_the_cations_A": 0.545, "effective_charge_of_an_anion_over_that_travel_e": -1.95, "images": {"charge_switched_uC_per_cm2": [0.0, 10.3, 21.6, 32.1, 40.9, 48.2, 49.5, 51.1, 53.5, 64.8, 76.7, 88.9, 99.4], "energy_meV_per_formula_unit": [0.0, 12.8, 45.7, 72.6, 84.0, 85.2, 85.1, 85.2, 85.6, 76.9, 46.9, 12.5, 0.0], "largest_force_left_eV_per_A": 0.04}}, "top": {"r²SCAN+rVV10": {"a_b_c_A": [5.57, 5.057, 5.181], "volume_per_cation_site_A3": 36.48, "by_element": {"Ce": {"coordination": 6.1, "bond_A": 2.25, "bader_charge_e": 2.43}, "Hf": {"coordination": 5.8, "bond_A": 2.086, "bader_charge_e": 2.73}, "Zr": {"coordination": 5.7, "bond_A": 2.096, "bader_charge_e": 2.7}, "O": {"coordination": 2.8, "bond_A": 2.101, "bader_charge_e": -1.34}}, "mean_anion_shifts_from_fluorite_A": {"tetragonal_along_a": 0.481, "polar_along_c": -0.024, "antipolar_along_c": 0.304}}, "gap_eV": {"r²SCAN+rVV10": 2.44, "HSE06": 4.08}}}, "across the cation planes": {"motion": "The threefold oxygens go on through a plane of cations, by the Pbcm structure. That moves charge the opposite way to the other two routes.", "barrier_meV_per_formula_unit": {"r²SCAN+rVV10": 144.7, "r²SCAN": 157.5, "PBEsol": 148.4, "LDA": 145.8, "HSE06": 176.9}, "polarisation_uC_per_cm2": {"r²SCAN+rVV10": 69.8, "r²SCAN": 71.1, "PBEsol": 70.0, "LDA": 70.2}, "steepest_slope_as_a_field_there_and_back_MV_per_cm": {"r²SCAN+rVV10": [14.7, 14.7], "r²SCAN": [15.6, 15.6], "PBEsol": [15.4, 15.4], "LDA": [15.6, 15.5]}, "reversed_state's_energy_meV_per_formula_unit": {"r²SCAN+rVV10": 0.0, "r²SCAN": 0.1, "PBEsol": 0.1, "LDA": 0.0}, "r²SCAN+rVV10": {"anions'_mean_travel_against_the_cations_A": 0.732, "effective_charge_of_an_anion_over_that_travel_e": -2.04, "images": {"charge_switched_uC_per_cm2": [0.0, 7.9, 17.9, 31.6, 49.4, 69.7, 89.4, 106.8, 120.9, 131.3, 139.5], "energy_meV_per_formula_unit": [0.0, 7.9, 32.7, 75.4, 123.1, 144.5, 124.5, 78.5, 34.6, 8.4, 0.0], "largest_force_left_eV_per_A": 0.04}}, "top": {"r²SCAN+rVV10": {"a_b_c_A": [5.306, 5.032, 5.01], "volume_per_cation_site_A3": 33.44, "by_element": {"Ce": {"coordination": 6.5, "bond_A": 2.267, "bader_charge_e": 2.4}, "Hf": {"coordination": 6.1, "bond_A": 2.113, "bader_charge_e": 2.72}, "Zr": {"coordination": 6.2, "bond_A": 2.133, "bader_charge_e": 2.67}, "O": {"coordination": 3.0, "bond_A": 2.12, "bader_charge_e": -1.33}}, "mean_anion_shifts_from_fluorite_A": {"tetragonal_along_a": 0.372, "polar_along_c": 0.626, "antipolar_along_c": 0.626}}, "gap_eV": {"r²SCAN+rVV10": 2.33, "HSE06": 3.89}}}}, "easiest_uniform_route": {"r²SCAN+rVV10": "with the layers changing roles or by the tetragonal structure (within 2 meV)", "note": "r²SCAN+rVV10 counts the second band with the layers changing roles. The other methods have only the first bands."}, "lowest_free_path_found": {"search": "PET-MAD relaxed 14 paths, towards 3 reversed states. The one that was kept, by its r²SCAN+rVV10 top, began as the route with the layers changing roles, taken as a moving front. It has 2 high summits in PET-MAD, of which r²SCAN+rVV10 refined 2. No path began from the second, lower band with the layers changing roles, which might have led to a lower one.", "barrier_meV_per_formula_unit": {"r²SCAN+rVV10": 40.1, "r²SCAN": 40.5, "PBEsol": 36.5, "LDA": 31.8, "HSE06": 39.5}, "r²SCAN+rVV10": {"barrier_eV_per_cell": 1.28, "barrier_over_the_lowest_uniform_one": 0.94, "rows_of_oxygen_at_the_top": {"under a fifth of the way": 8, "on their way": 6, "over four fifths of the way": 2}}, "top": {"r²SCAN+rVV10": {"a_b_c_A": [5.246, 5.103, 5.116], "volume_per_cation_site_A3": 34.24, "by_element": {"Ce": {"coordination": 7.5, "bond_A": 2.297, "bader_charge_e": 2.42}, "Hf": {"coordination": 6.3, "bond_A": 2.126, "bader_charge_e": 2.73}, "Zr": {"coordination": 6.4, "bond_A": 2.145, "bader_charge_e": 2.69}, "O": {"coordination": 3.2, "bond_A": 2.147, "bader_charge_e": -1.34}}, "mean_anion_shifts_from_fluorite_A": {"tetragonal_along_a": 0.286, "polar_along_c": 0.104, "antipolar_along_c": 0.079}}, "gap_eV": {"r²SCAN+rVV10": 2.48, "HSE06": 4.0}}}, "changes": {"from": "Hf0.5Zr0.5O2, stress-free", "the barrier to uniform reversal by the tetragonal structure, in meV per formula unit": {"r²SCAN+rVV10": -19.2, "r²SCAN": -18.2, "PBEsol": -19.7, "LDA": -20.3, "HSE06": -17.6, "methods_agree_on_the_sign": "yes"}, "the barrier to uniform reversal with the layers changing roles, in meV per formula unit": {"r²SCAN+rVV10": -12.8, "r²SCAN": -11.4, "PBEsol": -12.6, "HSE06": -9.9, "methods_agree_on_the_sign": "yes among these, but there is no value in LDA"}, "the barrier to uniform reversal across the cation planes, in meV per formula unit": {"r²SCAN+rVV10": -3.5, "r²SCAN": -4.3, "PBEsol": -4.0, "LDA": -2.5, "HSE06": -4.6, "methods_agree_on_the_sign": "yes"}, "the barrier on the lowest free path found, in meV per formula unit": {"methods_agree_on_the_sign": "yes", "note": "The two paths lead to different reversed states, by different routes, which the methods can rank differently."}, "the polarisation that reverses by the tetragonal structure, in μC/cm²": {"r²SCAN+rVV10": -3.8, "r²SCAN": -4.1, "PBEsol": -4.4, "LDA": -4.8, "methods_agree_on_the_sign": "yes"}, "the polarisation that reverses across the cation planes, in μC/cm²": {"r²SCAN+rVV10": 2.5, "r²SCAN": 2.6, "PBEsol": 3.0, "LDA": 3.5, "methods_agree_on_the_sign": "yes"}}, "r²SCAN+rVV10_structure_at_the_top_by_the_tetragonal_structure": {"cell_A": [[10.49, 0.0, 0.0], [0.0, 10.208, 0.0], [0.0, 0.0, 10.232]], "fractional_positions": {"Ce": "0.9966 0.0023 0.0209; 0.2503 0.5011 0.2683; 0.4982 0.5011 0.5222", "Hf": "0.9924 0.0054 0.5276; 0.0050 0.2531 0.7736; 0.9933 0.5012 0.5259; 0.0067 0.7502 0.2784; 0.2429 0.2453 0.5258; 0.2411 0.7464 0.5297; 0.5081 0.2434 0.2727; 0.5088 0.2463 0.7784; 0.4973 0.5028 0.0234; 0.5058 0.7505 0.2756; 0.7538 0.0048 0.7760; 0.7423 0.2480 0.0300; 0.7441 0.2477 0.5271; 0.7401 0.7470 0.0255", "Zr": "0.0057 0.2481 0.2781; 0.9928 0.5077 0.0246; 0.0044 0.7455 0.7721; 0.2544 0.0005 0.2761; 0.2585 0.0069 0.7729; 0.2457 0.2482 0.0214; 0.2558 0.5039 0.7759; 0.2478 0.7530 0.0209; 0.4955 0.0012 0.0259; 0.4938 0.0041 0.5240; 0.5062 0.7490 0.7761; 0.7570 0.0045 0.2776; 0.7590 0.5061 0.2750; 0.7565 0.5017 0.7765; 0.7461 0.7513 0.5243", "O": "0.1495 0.1277 0.1487; 0.1001 0.1117 0.3933; 0.1466 0.1137 0.6405; 0.1117 0.1278 0.8872; 0.0920 0.3713 0.1385; 0.1485 0.3587 0.3939; 0.0898 0.3633 0.6354; 0.1600 0.3690 0.8866; 0.1397 0.6281 0.1365; 0.1005 0.6205 0.3987; 0.1442 0.6134 0.6430; 0.1031 0.6205 0.8911; 0.0999 0.8688 0.1463; 0.1650 0.8594 0.3847; 0.0867 0.8604 0.6299; 0.1554 0.8704 0.8846; 0.3988 0.1313 0.1508; 0.3502 0.1294 0.4034; 0.3990 0.1327 0.6528; 0.3578 0.1317 0.9003; 0.3479 0.3877 0.1144; 0.4022 0.3750 0.3743; 0.3372 0.3835 0.6307; 0.4161 0.3908 0.8720; 0.4014 0.6356 0.1464; 0.3602 0.6441 0.4012; 0.3883 0.6385 0.6565; 0.3532 0.6281 0.9038; 0.3418 0.8907 0.1266; 0.4158 0.8960 0.3712; 0.3364 0.8922 0.6246; 0.4053 0.8851 0.8805; 0.6454 0.1138 0.1454; 0.6042 0.1217 0.3962; 0.6486 0.1150 0.6438; 0.6052 0.1185 0.8959; 0.5909 0.3589 0.1325; 0.6580 0.3669 0.3857; 0.6009 0.3579 0.6420; 0.6624 0.3656 0.8880; 0.6477 0.6121 0.1398; 0.6133 0.6258 0.3876; 0.6500 0.6228 0.6487; 0.6032 0.6200 0.8952; 0.5900 0.8593 0.1317; 0.6598 0.8688 0.3851; 0.5870 0.8639 0.6337; 0.6565 0.8684 0.8866; 0.8884 0.1407 0.1524; 0.8531 0.1320 0.4023; 0.8981 0.1365 0.6484; 0.8511 0.1383 0.8945; 0.8395 0.3925 0.1245; 0.9075 0.3894 0.3784; 0.8418 0.3898 0.6269; 0.9134 0.3930 0.8751; 0.8965 0.6344 0.1528; 0.8564 0.6329 0.4014; 0.8970 0.6320 0.6489; 0.8516 0.6321 0.9024; 0.8381 0.8830 0.1338; 0.9126 0.8892 0.3806; 0.8360 0.8957 0.6247; 0.9003 0.8844 0.8690"}}, "notes_on_the_results": {"doubts": ["In LDA the band with the layers changing roles settled on another way than in r²SCAN+rVV10, so its top (34.2 meV per formula unit) isn't counted as this route's barrier.", "The free path's top lies at 1.87 eV a cell in PET-MAD and 1.28 in r²SCAN+rVV10, where an atom has moved 0.56 Å from the path. So the search is a poor guide here, and it wasn't tested that this saddle still joins the two states."]}, "run_times": ["tighter r²SCAN+rVV10 relaxations of the phases in our DFT code, 12 runs (96 atoms): 70 to 497 s each on 8 vCPUs (AMD EPYC, Intel Xeon).", "one route's r²SCAN+rVV10 relaxations and elastic bands in our DFT code, with starts and steps from PET-MAD, 3 runs (96 atoms): 996 to 1,282 s each on 4 vCPUs (AMD EPYC).", "a search for paths with PET-MAD, and its r²SCAN+rVV10 saddles in our DFT code (96 atoms): 1,094 s on 8 vCPUs (AMD EPYC).", "a search for paths with PET-MAD, and its r²SCAN+rVV10 saddles in our DFT code (96 atoms): 1,617 s on 16 vCPUs (Intel Xeon).", "r²SCAN+rVV10 single points in our DFT code, with a search for lower electronic states and Bader charges (96 atoms): 1,247 s on 8 vCPUs (AMD EPYC).", "the phases, bands and saddle relaxed again in r²SCAN, in our DFT code, with steps from PET-MAD (96 atoms): 2,216 s on 4 vCPUs (AMD EPYC).", "tighter r²SCAN relaxations of the phases in our DFT code (96 atoms): 213 s on 8 vCPUs (AMD EPYC).", "r²SCAN single points in our DFT code, with a search for lower electronic states (96 atoms): 591 s on 8 vCPUs (AMD EPYC).", "the phases, bands and saddle relaxed again in PBEsol, in our DFT code, with steps from PET-MAD (96 atoms): 1,427 s on 4 vCPUs (AMD EPYC).", "tighter PBEsol relaxations of the phases in our DFT code (96 atoms): 152 s on 8 vCPUs (AMD EPYC).", "PBEsol single points in our DFT code, with a search for lower electronic states (96 atoms): 318 s on 8 vCPUs (AMD EPYC).", "the phases, bands and saddle relaxed again in LDA, in our DFT code, with steps from PET-MAD (96 atoms): 2,973 s on 4 vCPUs (AMD EPYC).", "tighter LDA relaxations of the phases in our DFT code (96 atoms): 204 s on 8 vCPUs (Intel Xeon).", "LDA single points in our DFT code, with a search for lower electronic states (96 atoms): 326 s on 8 vCPUs (AMD EPYC).", "HSE06 single points in our DFT code, with a search for lower electronic states, 2 runs (96 atoms): 106 to 110 s each on one H100.", "r²SCAN+rVV10 single points in our DFT code, with a search for lower electronic states and Berry phases (96 atoms): 1,686 s on 8 vCPUs (AMD EPYC).", "r²SCAN single points in our DFT code, with a search for lower electronic states and Berry phases (96 atoms): 1,550 s on 16 vCPUs (Intel Xeon).", "PBEsol single points in our DFT code, with a search for lower electronic states and Berry phases (96 atoms): 1,015 s on 8 vCPUs (AMD EPYC).", "LDA single points in our DFT code, with a search for lower electronic states and Berry phases (96 atoms): 586 s on 16 vCPUs (AMD EPYC).", "r²SCAN+rVV10 single points in our DFT code, with a search for lower electronic states, 2 runs (96 atoms): 189 to 196 s each on 8 vCPUs (AMD EPYC).", "one route's r²SCAN+rVV10 relaxations and elastic bands in our DFT code, with starts and steps from PET-MAD (96 atoms): 617 s on 8 vCPUs (Intel Xeon).", "r²SCAN+rVV10 single points in our DFT code, with a search for lower electronic states (96 atoms): 102 s on 16 vCPUs (AMD EPYC)."]}